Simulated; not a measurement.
{"material": "Fm-3m Co(111) on I4/mmm WSi₂(101)", "family": "joints between two conductors", "design": {"substrate": "WSi2", "film": "Co Fm-3m", "fit": 1}, "method": "One abrupt interface between two stoichiometric slabs in vacuum, at 0 K, with the film strained to the substrate. Indices are on the axes of each space group's standard setting. Each crystal was relaxed beforehand in r²SCAN+rVV10 in VASP. The learned potential PET-MAD ranked its faces and endings, and with D3 chose the arrangement, and but for magnetic metals and some other magnets set the film's thinning and inner displacements and each slab's far face, which DFT holds as they are. r²SCAN+rVV10 in our DFT code (PAW, 480 eV, dipole correction) relaxed up to 6 Å on each side of the interface, and the same atoms of each slab alone, for up to three pairs of endings. The values are those of the pair with the highest work of separation less the cost of its two cuts, which is the potential's less what the bare slabs gain in DFT.", "check_against_measurements": {"summary": "The works were compared with published values for 30 pairs. The 6 pairs of solid elements, whose values rest on estimated surface energies, were 0.27 J/m² off (root mean square), but the 24 of a metal on a carbide, nitride or boride, mostly measured as liquid drops and then raised by 28% (the median by which the solid metals' calculated surface energies exceed their liquids' measured surface tensions), were 1.3 J/m² too high on average, and their differences hardly beat predicting none (1.15 against 1.26 J/m²). The work functions of 41 faces, nearly all of elements, were 0.31 eV off, and 0.11 eV too low on average. Works between other compounds, and the distance, are unchecked. About a fifth of the library was added after this comparison: most of its magnets, ordered alloys and semimetals, every crystal of over 24 atoms, and those with Pr, Nd or a noble gas.", "properties": {"work of separation": {"bar": "missed, with an error in a change of 1.18 J/m², against a bar of 0.45 and 1.44 for predicting no change", "least_change_taken_as_resolved": "1.45 J/m²"}, "contact potential": {"bar": "missed, with an error in a change of 0.41 eV, against a bar of 0.30 and 0.82 for predicting no change", "least_change_taken_as_resolved": "0.45 eV"}}}, "warnings": ["Nothing tests how far the two crystals would react in time, or whether this interface could be grown. Other faces, endings or oxygen contents can give very different values."], "substrate": {"formula": "WSi2", "space_group": "I4/mmm", "lattice_lengths_A": [3.204, 3.204, 7.795], "face": "(101)", "cells_in_the_ending": 1, "outer_planes_before_relaxing": "Si, W at 1.0 Å, Si at 2.0 Å, Si at 3.0 Å", "on_the_relaxed_bare_face": "each element's outermost atom lies at a depth of 0.0 Å for Si and 1.0 Å for W", "bare_work_function_eV": 5.18}, "film": {"formula": "Co", "space_group": "Fm-3m", "lattice_lengths_A": [3.502, 3.502, 3.502], "face": "(111)", "cells_in_the_ending": 1, "outer_planes_before_relaxing": "Co, Co at 2.0 Å", "note": "The lattice lengths are the unstrained crystal's, and the bare levels the strained film's.", "bare_work_function_eV": 5.32}, "fit": "8 cells of Co(111) on 3 of WSi₂(101), with [12-3] along [1-3-1], in 40.5 Å² and 84 atoms; the film is strained by −1.8% and −3.0% in the plane and +2.6% along its normal", "values": {"work_of_separation_J_per_m2": 4.13, "shortest_distance_across_A": 2.2, "contact_potential_eV": 0.14}, "standard_errors": {}, "definitions": {"work_of_separation_J_per_m2": "The energy to part the interface into two relaxed slabs, with the film still strained.", "shortest_distance_across_A": "The shortest distance between an atom of the substrate and one of the film.", "contact_potential_eV": "The film's work function less the substrate's, on the bare faces that join."}, "search": ["the learned potential PET-MAD, with D3's dispersion, relaxed 32 placings, and has a work of separation of 5.05 J/m² for this one", "WSi₂ ends, before relaxing and in one cell of its face, in Si, W at 1.0 Å, Si at 2.0 Å, Si at 3.0 Å", "the potential has no spin, and was given Ni in place of Co", "in the search, ferromagnetic Co kept its bulk's structure throughout"], "other_endings": [], "bonding": "shortest distance across 2.20 Å (Co–Si, the film's atom first); contacts within 1.17 times their covalent radii and 0.7 Å of both atoms' shortest: Co–Si 22.2 per nm² at 2.20–2.61 Å, Co–W 17.3 per nm² at 2.83–3.11 Å", "structure": {"cell_A": [[4.805, 4.214, 0.0], [-4.805, 4.214, 0.0], [0.0, 0.0, 35.84]], "symbols": "Si W Si Si W Si Si W Si Si W Si Si W Si Si W Si Si W Si Si W Si Si W Si Si W Si Si W Si Si W Si Co Co Co Co Co Co Co Co Co Co Co Co Co Co Co Co Co Co Co Co Co Co Co Co Co Co Co Co Co Co Co Co Co Co Co Co Co Co Co Co Co Co Co Co Co Co Co Co", "substrate_atoms": 36, "positions_from_the_learned_potential_A": [[0.0, 7.27, 6.58], [0.0, 4.83, 7.53], [1.6, 6.61, 8.42], [0.0, 8.42, 9.42], [0.0, 6.01, 10.45], [-3.2, 3.59, 11.41], [1.6, 5.41, 12.39], [0.0, 7.2, 13.37], [-0.01, 4.79, 14.39], [1.64, 6.62, 15.33], [-1.6, 4.18, 16.36], [0.08, 6.01, 17.1], [1.61, 3.05, 6.58], [-3.2, 4.83, 7.53], [-1.6, 6.61, 8.42], [1.6, 4.21, 9.42], [1.6, 1.79, 10.45], [3.2, 3.59, 11.41], [-1.6, 5.41, 12.39], [1.6, 2.99, 13.37], [-3.19, 4.8, 14.39], [-1.6, 6.61, 15.36], [0.01, 8.38, 16.28], [1.53, 1.81, 17.1], [-1.6, 3.05, 6.58], [3.21, 4.83, 7.53], [0.0, 2.4, 8.42], [-1.6, 4.21, 9.42], [-1.6, 1.79, 10.45], [0.0, 3.59, 11.41], [0.0, 1.19, 12.39], [-1.6, 3.0, 13.38], [3.2, 4.78, 14.37], [-0.04, 2.4, 15.33], [1.59, 4.17, 16.28], [-1.61, 1.68, 17.16], [-0.42, 6.44, 29.26], [0.78, 5.74, 27.18], [0.78, 7.14, 25.11], [-0.42, 6.44, 23.03], [0.78, 5.74, 20.96], [0.78, 7.14, 18.88], [0.78, 4.33, 29.26], [1.98, 3.63, 27.18], [1.98, 5.04, 25.11], [0.78, 4.33, 23.03], [1.98, 3.63, 20.96], [1.98, 5.04, 18.88], [1.98, 2.23, 29.26], [-1.62, 5.74, 27.18], [3.19, 2.93, 25.11], [1.98, 2.23, 23.03], [-1.62, 5.74, 20.96], [3.19, 2.93, 18.88], [-1.62, 4.33, 29.26], [-0.42, 3.63, 27.18], [-0.42, 5.04, 25.11], [-1.62, 4.33, 23.03], [-0.42, 3.63, 20.96], [-0.42, 5.04, 18.88], [-0.42, 2.23, 29.26], [0.78, 1.52, 27.18], [0.78, 2.93, 25.11], [-0.42, 2.23, 23.03], [0.78, 1.52, 20.96], [0.78, 2.93, 18.88], [-4.02, 4.33, 29.26], [-2.82, 3.63, 27.18], [-2.82, 5.04, 25.11], [-4.02, 4.33, 23.03], [-2.82, 3.63, 20.96], [-2.82, 5.04, 18.88], [1.98, 6.44, 29.26], [-1.62, 1.52, 27.18], [-1.62, 2.93, 25.11], [1.98, 6.44, 23.03], [-1.62, 1.52, 20.96], [-1.62, 2.93, 18.88], [3.19, 4.33, 29.26], [-0.42, 7.85, 27.18], [-0.42, 0.82, 25.11], [3.19, 4.33, 23.03], [-0.42, 7.85, 20.96], [-0.42, 0.82, 18.88]], "relaxed_positions_A": [[0.0, 7.27, 6.58], [0.0, 4.83, 7.53], [1.6, 6.61, 8.42], [0.0, 8.42, 9.42], [0.0, 6.01, 10.45], [-3.2, 3.59, 11.41], [1.6, 5.4, 12.39], [0.0, 7.2, 13.38], [-0.01, 4.78, 14.38], [1.62, 6.6, 15.33], [-1.6, 4.17, 16.35], [0.07, 5.97, 17.13], [1.61, 3.05, 6.58], [-3.2, 4.83, 7.53], [-1.6, 6.61, 8.42], [1.6, 4.21, 9.42], [1.6, 1.79, 10.45], [3.2, 3.59, 11.41], [-1.6, 5.4, 12.39], [1.6, 2.99, 13.38], [-3.2, 4.79, 14.38], [-1.6, 6.59, 15.35], [-0.01, 8.35, 16.3], [1.53, 1.76, 17.12], [-1.6, 3.05, 6.58], [3.21, 4.83, 7.53], [0.0, 2.4, 8.42], [-1.6, 4.21, 9.42], [-1.6, 1.79, 10.45], [0.0, 3.59, 11.41], [0.0, 1.19, 12.39], [-1.6, 2.99, 13.38], [3.2, 4.77, 14.37], [-0.02, 2.39, 15.33], [1.61, 4.14, 16.3], [-1.6, 1.7, 17.15], [-0.42, 6.46, 29.21], [0.78, 5.76, 27.14], [0.78, 7.17, 25.06], [-0.42, 6.46, 23.02], [0.78, 5.75, 20.97], [0.78, 7.18, 18.97], [0.78, 4.36, 29.21], [1.98, 3.66, 27.14], [1.98, 5.06, 25.06], [0.79, 4.35, 23.02], [1.99, 3.64, 20.93], [1.96, 5.06, 18.95], [1.98, 2.25, 29.21], [-1.62, 5.76, 27.14], [3.19, 2.95, 25.06], [1.98, 2.24, 23.02], [-1.62, 5.77, 20.95], [3.19, 2.97, 18.7], [-1.62, 4.36, 29.21], [-0.42, 3.66, 27.14], [-0.42, 5.06, 25.06], [-1.62, 4.35, 23.03], [-0.42, 3.63, 21.02], [-0.44, 4.99, 19.03], [-0.42, 2.25, 29.21], [0.78, 1.55, 27.14], [0.78, 2.95, 25.06], [-0.42, 2.24, 23.03], [0.79, 1.54, 20.97], [0.78, 2.97, 18.96], [-4.02, 4.36, 29.21], [-2.82, 3.66, 27.14], [-2.82, 5.06, 25.06], [-4.03, 4.35, 23.02], [-2.82, 3.63, 21.02], [-2.8, 4.99, 19.03], [1.98, 6.46, 29.21], [-1.62, 1.55, 27.14], [-1.62, 2.95, 25.06], [1.98, 6.45, 23.03], [-1.62, 1.52, 20.97], [-1.62, 2.96, 19.03], [3.19, 4.36, 29.21], [-0.42, 7.87, 27.14], [-0.42, 0.85, 25.06], [3.18, 4.35, 23.01], [-0.43, 7.85, 20.93], [-0.39, 0.85, 18.95]], "largest_force_eV_per_A": 0.046}, "run_times": ["structure search with the learned potential PET-MAD and D3 (84 atoms): 98 s on 16 vCPUs (AMD EPYC).", "r²SCAN+rVV10 relaxation of a slab in our DFT code, 3 runs (36 to 84 atoms): 45 to 679 s each on 16 vCPUs (Intel Xeon).", "r²SCAN+rVV10 single point of a slab in our DFT code, 3 runs (36 to 84 atoms): 40 to 603 s each on 16 vCPUs (Intel Xeon)."]}